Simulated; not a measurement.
{"formula": "Ti2MnCo", "space_group": "Fm-3m", "property": "magnetic ground state among collinear orders", "method": {"name": "r²SCAN", "program": "dft", "known_error": "On metals of V to Ni other than oxides and halides in our tests, it told rightly whether a magnet has a net moment or is an antiferromagnet in 82 of 96, made strong magnets' net moments 14% too large on average, and gave moments to 13 of 22 that have no magnetic order. Its competing phases and elements may have used any of our builds. Put on one zero, their energies agreed within 0.13 meV per atom in nine of ten, but about one magnetic run in fifty ended in another state."}, "notes": ["The moments are spins alone, and a site's is that within a sphere whose radius is about 0.4 of its atom's shortest bond.", "r²SCAN puts the magnetic metals Cr, Fe and Co too low in energy beside many of their compounds, so one that has been made can seem unstable, most of all where that element is among its competing phases.", "Plain r²SCAN's moments in the antiferromagnetic metals that we tested were about right where the measured ones are large, but 1 to 2 μB too high where those are about 2 μB or less. Plain r²SCAN also gives moments, small or large, to many metals that have no magnetic order."], "caution": "Some of these results are doubtful; see the notes after them.", "values": {"magnetic_order": "antiferromagnetic", "kind_of_order_is_decided_in_this_method": true, "net_moment_μB_per_formula_unit": 0.0, "site_moments_μB": {"Mn": [0.2, -0.2], "Co": [0.81, -0.81]}, "list_of_orders": [{"order": "the ground state's order (spins opposed in 2/3 of the Co–Co pairs at 4.18 Å and none at 5.91 Å)", "energy_meV_per_magnetic_atom": -17.9}, {"order": "spins opposed in 2/3 of the Co–Co pairs at 4.18 Å and 1/3 at 5.91 Å (0.6 μB on Co)", "energy_meV_per_magnetic_atom": -2.7}, {"order": "parallel spins (0.6 μB on Co)", "energy_meV_per_magnetic_atom": 0}, {"order": "no moments", "energy_meV_per_magnetic_atom": 7.6}]}, "structure": {"cell": {"a": 5.908}, "sites": [["Ti", "8c", 0.25, 0.25, 0.25], ["Mn", "4a", 0, 0, 0], ["Co", "4b", 0.5, 0.5, 0.5]], "relaxed_in": "r²SCAN", "starting_structure": "a calculated one from the Open Quantum Materials Database"}, "ground_state": {"method": "r²SCAN", "program": "dft", "energy_above_hull_meV_per_atom": 19}, "notes_on_the_results": {"notes": ["By their coarse meshes of k-points, the list's energies can be several meV off.", "The crystal lies 19 meV per atom above another structure of this formula, one from OQMD in space group P4/mmm.", "Spins are opposed in 2/3 of the Co–Co pairs at 4.18 Å and in none at 5.91 Å. The spins form alternating (100) layers, 3.0 Å apart.", "This is the lowest state found from ten collinear starts. The list's distances and energies, per Co, are from rougher runs with fewer k-points, on the structure relaxed from parallel spins. With the full k-points, and relaxed only where that promised a gain, this state lies 21 meV per Co below parallel spins. Relaxing this order promised next to no gain, so its structure is the one to which the parallel start relaxed."]}}